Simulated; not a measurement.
{"formula": "BaSrO2", "space_group": "R-3m", "property": "point defect", "of": {"defect": "interstitial H"}, "method": {"name": "r²SCAN supercell at one k-point, searched from several starting structures in PBEsol, relaxed in VASP, given its energies by single points in our DFT code, corrected for its size, and set against HSE06's band edges", "program": "VASP 6.6.1 for the supercells' structures, with our DFT code for their energies, our DFT code for the band edges and the permittivity, and pydefect 0.10.1 for the correction", "known_error": "Hydrogen's levels were 0.07 eV from measured ones on average in eight semiconductors, though in wide gaps it came out deep where a shallow state is also seen; formation energies were 0.5 eV off for Schottky and Frenkel pairs, nearly all in halides, and a like calculation of neutral oxygen vacancies was 0.8 eV off. All those tests but the oxygen vacancies' had VASP's energies for the supercells, and not our DFT code's. The cells weren't relaxed again in our DFT code, which would usually change the energies only slightly."}, "notes": ["Charges from +1 to −1 were calculated, in a supercell of 48 atoms whose images lie 10.0 Å apart. There, at one mean-value k-point, away from Γ, VASP relaxed ten defect structures with PBEsol, and then, with r²SCAN, the best at each charge that the defect held. A relaxation stops, often at its first step in the second functional, once it is predicted to gain under 4 meV more in the first or 8 meV in the second, and that gain is counted. One that runs out of steps may have up to 50 meV left. The size correction (after Kumagai and Oba) uses a static permittivity of 28 to 29 by axis.", "Only its likeliest places were calculated, so a lower one may have been missed. Only the nearest neighbours are listed, so longer bonds may be left out. HSE06 often makes so wide a gap too narrow, by a few tenths of an eV or, in the widest, by over 2 eV, so levels may lie further from one edge or both than is given, and one just inside the true gap may be missed. The edges' error also passes into the formation energies of charged states, and of those with a shallow or localised carrier.", "The remaining notes are on the crystal's structure and ground state.", "The gap in r²SCAN is typically 20 to 30% too narrow, by our tests."], "caution": "The crystal's structure or ground state is in some doubt; see the notes after the results.", "structure": {"cell": {"a": 3.775, "c": 18.621}, "sites": [["Ba", "3a", 0, 0, 0], ["Sr", "3b", 0, 0, 0.5], ["O", "6c", 0, 0, 0.2448]], "relaxed_in": "r²SCAN", "starting_structure": "a calculated one from the Materials Project"}, "values": {"host_band_gap_eV": 4.0, "stable_charges": [1, -1], "transition_levels": [{"charges": "+1/-1", "above_valence_band_eV": 3.17, "below_conduction_band_eV": 0.83}], "formation_energy_with_fermi_level_at_valence_band_top_eV": {"+1": -1.6, "-1": 4.73}, "formation_energy_with_fermi_level_in_mid_gap_eV": 0.4, "growth_for_these_energies": {"favours_the_defect": "most", "chemical_potentials_from_elements_at_0_K_eV": {"H": -0.71}, "in_equilibrium_with": ["H₂ gas at 1000 K and 1 bar"]}}, "ground_state": {"method": "r²SCAN", "program": "our DFT code", "energy_above_hull_meV_per_atom": 23, "magnetic_order": "none"}, "notes_on_the_results": {"notes": ["Aligned by the mean electrostatic potential, HSE06's valence-band top lies 0.74 eV below r²SCAN's, and its conduction-band bottom 0.32 eV above r²SCAN's, whose gap is 2.94 eV with the supercell's settings. Unless it is said below, a deep level stays put while those edges move, so its depth changes by that edge's shift.", "The formation energies and levels are from single points in our DFT code with r²SCAN, at the same k-point, on the structures that VASP relaxed: the perfect cell's and the defect's at charges of +1, 0 and −1. The elements' energies are our DFT code's too, as the chemical potentials are. The structures, the spins and the orbitals that decide which states count are VASP's. So are r²SCAN's own gap and band edges above.", "The level (+1/−1) takes more than one electron at once (negative U), and there the charge 0 lies 0.82 eV higher by a hydrogen-like estimate.", "At a charge of +1, it has 1 O at 0.96 Å. At a charge of −1, it has 1 Sr at 2.22 Å, 3 Ba at 2.29 to 2.32 Å and 4 O at 2.55 to 2.67 Å.", "H₂ is taken as no richer than at 1000 K and 1 bar, and all else is at 0 K. Steam and hydrogen's other gaseous compounds are counted only as solids at 0 K, so in a crystal that hydrogen reduces easily the true formation energy is higher. With the Fermi level less than 1.60 eV above the valence-band top its energy is below zero, so it would form until it had pushed the Fermi level back.", "The remaining notes are on the crystal's structure and ground state.", "Learned potentials relaxed some other structures of this formula and put them higher, and DFT didn't calculate them, so one may still be lower."]}, "run_times": {"this_property": ["Our DFT code, r²SCAN single point, 5 runs: from 3 s (4 atoms, 108 k-points) to 1.7 min (49 atoms, 1 k-point, spin-polarised) on 4 vCPUs (Intel Xeon), summing to 3.7 min.", "Our DFT code, HSE06 single point (4 atoms, 64 k-points): 4 s on 16 vCPUs (AMD EPYC).", "Our DFT code, r²SCAN single point with band energies (4 atoms, 256 k-points, bands at 4 k-points): 4 s on 4 vCPUs (AMD EPYC 9R45).", "Our DFT code, r²SCAN DFPT Γ-point phonons, permittivity and Born charges with their ground state (4 atoms, 108 k-points, further k-points of its own for the field's response): 30 s on 4 vCPUs (Intel Xeon Platinum 8259CL).", "pydefect, finite-size charge corrections, 10 runs: 2 to 3 s each on 4 vCPUs (Intel Xeon), summing to 23 s.", "Its runs, timed or not, include those on the perfect crystal, and any on an element, but not those behind its hull of competing phases."]}}